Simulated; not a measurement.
{"formula": "ZrPdZn", "space_group": "Cmcm", "property": "optical response and colour of a metal", "method": {"name": "r²SCAN", "program": "dft", "known_error": "In our tests on 21 metals, its reflectance near 633 nm missed the measured one by 4 percentage points in the median, but by 19 to 28 in copper, TiN and AuAl₂, and in an earlier test by 38 in VN."}, "notes": ["The spectrum is that of independent particles, without local fields or spin–orbit coupling. The free electrons' damping isn't calculated, but taken as 0.1 eV. The transitions between bands are smeared by 0.1 eV, and their lifetimes, which would smooth peaks and dips, are left out.", "A reflectance is a flat surface's at normal incidence, and the colour is that of its mirror reflection in daylight. They and ε are means over polarisations. The film is free-standing and has that mean ε, and the sunlight is AM1.5G. The sphere is far smaller than the wavelength, and a value for a range is a mean over photon energy.", "The lowest plasmon is taken as the first energy at which ε₁ rises through zero with an ε₂ under 2, or under 5 if that zero is sharp. The strongest peak of energy loss can lie far higher. Over 8 eV ε₁ often grazes zero, so the plasmon can be many eV wide, and another zero could have counted. Its energy hasn't been tested against measurement."], "values": {"unscreened_plasma_energy_of_free_electrons_eV": 4.05, "least_unscreened_plasma_energy_over_polarisations_eV": 3.85, "polarisation_of_plasmon_and_onset": "along a", "lowest_plasmon_eV": 13.96, "interband_onset_eV": null, "reflectance_percent": {"450 nm": 50, "550 nm": 48, "633 nm": 55, "650 nm": 55}, "permittivity_at_633_nm": {"ε1": -3.0, "ε2": 17}, "interband_ε2": {"0.5 eV": 50, "0.75 eV": 40, "1 eV": 36, "1.25 eV": 28, "1.5 eV": 23, "2 eV": 16, "3 eV": 12, "5 eV": 10}, "plasmonic_quality_−ε1/ε2_at_633_nm": 0.18, "colour_CIELAB": {"L*": 76, "a*": 6, "b*": 0, "C*": 6}, "sunlight_absorbed_by_an_opaque_piece_percent": 43, "daylight_through_a_10_nm_film_percent": 30, "width_of_hyperbolic_range_eV": 0.0, "absorption_of_a_small_sphere_in_water_um2_per_um3": {"400 to 700 nm": 16, "700 to 1350 nm": 6.0}, "mean_interband_ε2_from_800_to_2500_nm": 35}, "structure": {"cell": {"a": 4.345, "b": 9.042, "c": 5.27}, "sites": [["Zr", "4c", 0, 0.2993, 0.25], ["Pd", "4c", 0, 0.6064, 0.25], ["Zn", "4a", 0, 0, 0]], "relaxed_in": "r²SCAN", "starting_structure": "a calculated one from the Open Quantum Materials Database"}, "ground_state": {"method": "r²SCAN", "program": "dft", "energy_above_hull_meV_per_atom": 0, "magnetic_order": "none"}, "notes_on_the_results": {"notes": ["The free electrons' plasma energy is 4.05 eV (4.3 along a, 3.9 along b and 3.9 along c). The plasmon is given for light polarised along a, where the crystal conducts best. That polarisation's ε₁ first rises through zero at 1.58 eV, but with an ε₂ of 10 that is too damped to count as a plasmon. The lowest zero that is sharp, or has little loss, is the plasmon at 13.96 eV.", "Up to 8 eV, the mean ε₂ of the transitions between bands has a local peak of 11 at 4.8 eV. For light polarised along a, the ε₂ of the transitions between bands is already over 1 at 0.3 eV, the lowest energy that is looked at, so no onset is given. A clear window, in which it stays under 1 just above the plasmon, is looked for only where the plasmon lies under 5 eV.", "At 633 nm, by axis, ε is 5.5 + 13i along a, −6.1 + 21i along b and −8.3 + 16i along c. Depending on the polarisation, it reflects 42% along a, 61% along b and 62% along c, a contrast of 20 points.", "The absorption of a small sphere of it in water has no strong, clear peak between 0.5 and 5 eV, but rises to 49 μm² per μm³ by 5 eV. The sphere's plasmon needs ε₁ near −3.5 and a small ε₂.", "From 2.58 eV to 3.72 eV, ε₁ is negative for one polarisation and positive for another, and that is the widest of several such stretches. But to count as hyperbolic it has to be larger in size than ε₂ in both, and no such range is 0.05 eV wide. Within that stretch it comes nearest at 3.41 eV, where ε is 2.6 + 11i along a, −2.2 + 9.2i along b and −0.70 + 9.3i along c."]}, "run_times": {"this_property": ["r²SCAN single point with independent-particle optics (6 atoms, 560 k-points, 280-point k-mesh for the optics, 95 bands, k·p interpolation between the k-points): 65 s on 4 vCPUs (AMD EPYC)."]}}